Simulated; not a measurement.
{"formula": "MgSnSiO5", "space_group": "C2/c", "property": "Bader charges", "method": {"name": "r²SCAN, with Bader's analysis of the density", "program": "our DFT code", "known_error": "In our tests on over 100 crystals, our DFT code's and VASP's mean charges of an element differed by 0.01 e in the median, and by about 0.3 e at most, in perchlorates, where our DFT code's match a calculation with all the electrons."}, "notes": ["Sites are numbered by element in the order of the structure's list, and are given only where an element's atoms differ by 0.05 e or more.", "A Bader charge is not an oxidation state: in a salt it's usually smaller, and in an alloy it also counts how the atoms share the space.", "Our own script averages the atoms' charges, and gives any maximum of the density on a bond between two like atoms of a non-metal or metalloid to those atoms.", "The values leave out spin–orbit coupling.", "The remaining notes are on the crystal's structure and ground state.", "The gap in r²SCAN is typically 20 to 30% too narrow, by our tests."], "values": {"mean_charges_e": {"Mg": 1.79, "Sn": 2.65, "Si": 3.31, "O": -1.55}, "charges_of_unlike_sites_e": {"O1": -1.39, "O2": -1.59, "O3": -1.59}, "mean_basin_volumes_Å3": {"Mg": 5.7, "Sn": 9.5, "Si": 2.8, "O": 14.6}}, "structure": {"cell": {"a": 6.547, "b": 8.45, "c": 7.184, "beta": 113.54}, "sites": [["Mg", "4e", 0, 0.3377, 0.25], ["Sn", "4a", 0, 0, 0], ["Si", "4e", 0, 0.6755, 0.25], ["O", "4e", 0, 0.1038, 0.25], ["O", "8f", 0.1272, 0.2118, 0.6455], ["O", "8f", 0.1662, 0.4491, 0.9145]], "relaxed_in": "r²SCAN", "starting_structure": "a calculated one from the Alexandria database"}, "ground_state": {"method": "r²SCAN", "program": "our DFT code", "energy_above_hull_meV_per_atom": 89, "magnetic_order": "none"}, "run_times": {"this_property": ["Our DFT code, r²SCAN single point with Bader charges (16 atoms, 245 k-points): 8 s on 16 vCPUs (AMD EPYC)."]}}